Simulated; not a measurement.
{"formula": "NaClO3", "space_group": "P2_13", "property": "band gap", "method": {"name": "HSE06, without phonons or spin–orbit coupling, but for the values that name the coupling", "program": "dft"}, "notes": ["HSE06's band edges were sought on its k-mesh, at points where the ground state's bands lie at or near their edges, and where its own levels pointed to a narrower gap. So a place that symmetry doesn't fix is usually taken from those bands, and is only rough.", "Coordinates of k are in the reciprocal axes of the conventional cell."], "values": {"band_gap_eV": 7.52, "gap_type": "direct", "valence_top_at": "near k = (0.4, 0, 0)", "conduction_bottom_at": "near k = (0.4, 0, 0)", "least_direct_gap_eV": 7.52, "band_gap_with_spin_orbit_eV": 7.51}, "structure": {"cell": {"a": 6.538}, "sites": [["Na", "4a", 0.0693, 0.0693, 0.0693], ["Cl", "4a", 0.4152, 0.4152, 0.4152], ["O", "12b", 0.0008, 0.1994, 0.4064]], "relaxed_in": "r²SCAN", "starting_structure": "a measured one from the Crystallography Open Database"}, "ground_state": {"method": "r²SCAN", "program": "dft", "energy_above_hull_meV_per_atom": 121, "band_gap_eV": 6.23, "magnetic_order": "none"}, "notes_on_the_results": {"notes": ["The gap with spin–orbit coupling is HSE06's, less the 0.01 eV that the coupling takes from the gap in r²SCAN on this structure."], "on_the_method": {"known_error": "In our tests on 19 crystals other than halides to which it gave over 6 eV, HSE06 missed the measured gap, mostly an edge of absorption, by 0.65 eV on average, and was usually too narrow."}}, "run_times": {"this_property": ["HSE06 single point with band energies (20 atoms, 3×3×3 k-mesh, bands at 6 k-points): 33 s on 16 vCPUs (AMD EPYC).", "r²SCAN+SOC single point with band energies (20 atoms, 32 k-points, with a search for the band edges over many further k-points): 38 s on 16 vCPUs (AMD EPYC).", "Together these used 19 vCPU-minutes.", "Of these, the runs added for a study of the band edges with spin–orbit coupling (methods run: r²SCAN+SOC) used 10 vCPU-minutes.", "A calculation may also rest on runs that weren't added for it."]}}